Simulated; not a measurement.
{"formula": "Y3Ag2Al3", "space_group": "Cmcm", "property": "Bader charges", "method": {"name": "r²SCAN, with Bader's analysis of the density", "program": "our DFT code", "known_error": "In our tests on over 100 crystals, our DFT code's and VASP's mean charges of an element differed by 0.01 e in the median, and by about 0.3 e at most, in perchlorates, where our DFT code's match a calculation with all the electrons."}, "notes": ["Sites are numbered by element in the order of the structure's list, and are given only where an element's atoms differ by 0.05 e or more.", "A Bader charge is not an oxidation state: in a salt it's usually smaller, and in an alloy it also counts how the atoms share the space.", "Our own script averages the atoms' charges, and gives any maximum of the density on a bond between two like atoms of a non-metal or metalloid to those atoms.", "Electrons between the atoms, as in an electride, count as an atom's unless the density has a maximum there."], "structure": {"cell": {"a": 4.498, "b": 10.734, "c": 14.863}, "sites": [["Y", "4c", 0, 0.1375, 0.25], ["Y", "8f", 0, 0.4115, 0.11], ["Ag", "8f", 0, 0.2953, 0.5993], ["Al", "4c", 0, 0.8454, 0.25], ["Al", "8f", 0, 0.1127, 0.038]], "relaxed_in": "r²SCAN", "starting_structure": "a calculated one from the Alexandria database"}, "values": {"mean_charges_e": {"Y": 1.59, "Ag": -1.93, "Al": -0.3}, "charges_of_unlike_sites_e": {"Al1": -0.97, "Al2": 0.03}, "mean_basin_volumes_Å3": {"Y": 17.5, "Ag": 29.9, "Al": 22.3}}, "ground_state": {"method": "r²SCAN", "program": "our DFT code", "energy_above_hull_meV_per_atom": 25, "magnetic_order": "none"}, "run_times": {"this_property": ["Our DFT code, r²SCAN single point with Bader charges (16 atoms, 288 k-points): 16 s on 16 vCPUs (AMD EPYC)."]}}